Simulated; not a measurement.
{"formula": "Bi2ZnO6", "space_group": "P4_2/mnm", "property": "electric field gradients and quadrupole couplings", "method": {"name": "r²SCAN", "program": "dft", "known_error": "In our tests on 74 crystals, 83 quadrupole couplings of various elements lay typically 10% from the measured ones, and within 25% four times in five, though small ones can be far off."}, "notes": ["The gradients are for atoms at rest. Vzz is the tensor's principal value of largest size. A coupling is the size of eQVzz/h, for the isotope's tabulated quadrupole moment Q (Stone, IAEA, INDC(NDS)-0833, 2021, and for Bi arXiv:2503.19488). A site's number counts its element's sites in the structure's order. The gradients are calculated with harder PAW data than usual, which can change the gradients at elements other than Bi by about a tenth.", "Spin–orbit coupling is left out, which can move the gradients at and beside Bi. In our tests it moved some heavy elements' by next to nothing, and Bi's in Bi₂Se₃ by over half."], "caution": "Some of these results are doubtful; see the notes after them.", "structure": {"cell": {"a": 4.853, "c": 9.78}, "sites": [["Bi", "4e", 0, 0, 0.3328], ["Zn", "2a", 0, 0, 0], ["O", "4f", 0.3029, 0.3029, 0], ["O", "8j", 0.3074, 0.3074, 0.3346]], "relaxed_in": "r²SCAN", "starting_structure": "a guess, made by putting other elements into another crystal's structure, and relaxing or resizing it with learned potentials"}, "values": {"sites": {"Bi": {"Vzz_1e21_V_per_m2": -12.8, "asymmetry": 0.79, "Vzz_axis": "along c", "isotope": "209Bi", "quadrupole_coupling_size_MHz": 130, "highest_NQR_line_MHz": 20.6}, "Zn": {"Vzz_1e21_V_per_m2": 1.72, "asymmetry": 0.37, "isotope": "67Zn", "quadrupole_coupling_size_MHz": 5.07, "highest_NQR_line_MHz": 1.48}, "O1": {"Vzz_1e21_V_per_m2": -13.4, "asymmetry": 0.49, "isotope": "17O", "quadrupole_coupling_size_MHz": 8.27, "highest_NQR_line_MHz": 2.38}, "O2": {"Vzz_1e21_V_per_m2": -12.6, "asymmetry": 0.79, "isotope": "17O", "quadrupole_coupling_size_MHz": 7.81, "highest_NQR_line_MHz": 2.14}}}, "ground_state": {"method": "r²SCAN", "program": "dft", "energy_above_hull_meV_per_atom": 48, "magnetic_order": "none"}, "notes_on_the_results": {"notes": ["By Löwdin's projections, Bi's p orbital along the axis of Vzz holds 0.55 electrons, and the two across it 0.55 each on average. These counts move charge from anions to cations, so they compare only between sites with like neighbours, and to about 0.03 electron. In our tests an imbalance of under 0.2 electron followed the gradient poorly.", "At Zn, O1 and O2, a coarser mesh of k-points may change the gradient by up to a quarter, or by 0.04 × 10²¹ V/m² where it is small.", "The remaining notes are on the crystal's structure and ground state.", "The ground state's bands, in r²SCAN, touch or overlap only slightly, and that functional can close a real gap."]}, "run_times": {"this_property": ["r²SCAN single point with electric field gradients (18 atoms, 800 k-points, 800 eV cutoff): 31 s on 16 vCPUs (AMD EPYC).", "r²SCAN single point with electric field gradients (18 atoms, 384 k-points, 800 eV cutoff): 46 s on 4 vCPUs (AMD EPYC).", "r²SCAN single point (18 atoms, 384 k-points): 27 s on 4 vCPUs (AMD EPYC).", "Together these used 13 vCPU-minutes."]}}